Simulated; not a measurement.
{"formula": "Sr2PbO4", "space_group": "Pbam", "property": "spin–orbit splittings at the band edges", "method": {"name": "r²SCAN with spin–orbit coupling", "program": "dft", "known_error": "In our tests on 11 semiconductors with no atom heavier than tellurium, r²SCAN's split-off energies were typically 5% under the measured ones (in Carrier and Wei, arXiv:cond-mat/0403409), while its gaps are usually too narrow, and its spin splittings have had only one test against measurement (Sakano et al., arXiv:1205.3005)."}, "notes": ["The bands, and so the gap, were made self-consistent with spin–orbit coupling, with no atom moved.", "The crystal has an inversion, which with time reversal keeps every level twofold, so no band's spins are split.", "Coordinates of k are in the reciprocal axes of the conventional cell.", "The remaining notes are on the crystal's structure and ground state.", "The gap in r²SCAN is typically 20 to 30% too narrow, by our tests."], "caution": "The crystal's structure or ground state is in some doubt; see the notes after the results.", "structure": {"cell": {"a": 6.168, "b": 10.132, "c": 3.512}, "sites": [["Sr", "4g", 0.0742, 0.3191, 0], ["Pb", "2b", 0, 0, 0.5], ["O", "4g", 0.2247, 0.0508, 0], ["O", "4h", 0.1329, 0.8072, 0.5]], "relaxed_in": "r²SCAN", "starting_structure": "a measured one from the Crystallography Open Database"}, "values": {"r²SCAN_gap_without_the_coupling_eV": 1.87, "r²SCAN_gap_with_the_coupling_eV": 1.88, "valence_top_at": "zone-boundary point k = (0, 0, 0.5)", "conduction_bottom_at": "Γ", "valence_spin_splitting_meV": 0, "valence_spin_splitting_coefficient_α_eV_Å": 0, "conduction_spin_splitting_meV": 0, "conduction_spin_splitting_coefficient_α_eV_Å": 0}, "measured": ["Measured: band gap 1.75 eV (orthorhombic Pbam, powder, 300 K, UV-Vis diffuse reflectance).", "Measured: optical gap 1.75 eV (roughly, at room temperature, by diffuse reflectance, on a powder)."], "ground_state": {"method": "r²SCAN", "program": "dft", "energy_above_hull_meV_per_atom": 0, "magnetic_order": "none"}, "notes_on_the_results": {"notes": ["Without the coupling, neither edge is a threefold level that lies clear of the other bands, so no split-off energy is given.", "The remaining notes are on the crystal's structure and ground state.", "Learned potentials relaxed some other structures of this formula and put them higher, and DFT didn't calculate them, so one may still be lower."]}, "run_times": {"this_property": ["r²SCAN+SOC single point with band energies (14 atoms, 48 k-points, with a search for the band edges over many further k-points): 11 s on 16 vCPUs (AMD EPYC)."]}}